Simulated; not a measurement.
{"formula": "K2Zn3AcF12", "space_group": "R-3m", "property": "magnetocrystalline anisotropy and orbital moments", "method": {"name": "r²SCAN with spin–orbit coupling, by second variation with a local stand-in for r²SCAN's exchange–correlation kernel in the spins' response", "program": "dft", "known_error": "On 20 ferromagnetic metals in our tests, given their measured structures and orders, it had the measured easy direction for 15 and the anisotropy constant within a factor of two for 10, but another order can reverse its sign."}, "notes": ["These values belong to the calculated collinear order, which may well not be the real one, and another order would have others.", "The finest k-mesh has 1,400 points, with 150 empty bands and a smearing of 0.1 eV.", "An element's sites are numbered as they come in the structure.", "The remaining notes are on the crystal's structure and ground state.", "Without a U, r²SCAN can turn an insulating oxide or halide with moments into a metal.", "r²SCAN can give a metal moments that are too large, or that the real one lacks, and can choose the wrong order."], "caution": "The crystal's structure or ground state is in some doubt; see the notes after the results.", "values": {"anisotropy_constant_MJ_per_m3": null}, "structure": {"cell": {"a": 7.541, "c": 16.328}, "sites": [["K", "6c", 0, 0, 0.3888], ["Zn", "9d", 0.5, 0, 0.5], ["Ac", "3a", 0, 0, 0], ["F", "18h", 0.1243, 0.8757, 0.1391], ["F", "18h", 0.1464, 0.8536, 0.7165]], "relaxed_in": "r²SCAN", "starting_structure": "a calculated one from the Alexandria database"}, "ground_state": {"method": "r²SCAN", "program": "dft", "energy_above_hull_meV_per_atom": 54, "magnetic_order": "ferromagnetic", "kind_of_order_is_decided_in_this_method": false}, "notes_on_the_results": {"notes": ["None of the figures below is given as a value, since it is an oxide or a halide that comes out as a metal, which is often false and then spoils the anisotropy.", "Spin–orbit coupling is added to the collinear state by second variation. In r²SCAN the spin moments within atomic spheres are Zn 0.12, F1 0.04, F2 0.07 μB.", "The easy axis comes out as c. Spins at right angles to it, along a, cost 0.0155 meV per magnetic atom more, so K = 0.0278 MJ/m³, to within about 0.0049 from the k-points and their smearing.", "Orbital moments within atomic spheres, in second variation, with the spins along c and then along a, and positive where parallel to the atom's spin: Zn 0.004 and 0.015 μB.", "The remaining notes are on the crystal's structure and ground state.", "The magnetic order is undecided, since a rougher run with opposed spins, which are slight within the atomic spheres, ended near or below parallel spins and wasn't followed up.", "The ground state's Fermi level lies about 0.1 eV below a gap of about 5.8 eV, with 1 hole between them for every 18 atoms."]}, "run_times": {"this_property": ["r²SCAN single point with force-theorem magnetic anisotropy, 2 runs (18 atoms, 175 k-points, spin-polarised): 66 s and 2.8 min (1,400-point k-mesh for the non-self-consistent bands) on 16 vCPUs (Intel Xeon).", "pymatgen, Ewald sums of magnetic dipoles: 1 s on 4 vCPUs (AMD EPYC).", "Together these used 62 vCPU-minutes."]}}